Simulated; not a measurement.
{"formula": "LuPd3", "space_group": "Pm-3m", "property": "relaxed structure and ground state", "method": {"name": "rVV10", "program": "VASP 6.6.1", "in_general": "The crystal is relaxed with density functional theory in VASP, a plane-wave PAW code, using rVV10, a nonlocal van der Waals functional, with spin. DFT starts from a learned potential's guess (PET-MAD or PET-OMat) where that lies near the starting structure, and from the starting structure too where the guess goes far. A few collinear magnetic orders are tried wherever a moment survives, and the relaxation keeps the starting symmetry unless such an order lowers it. All this is at 0 K, for perfectly ordered crystals, without zero-point energy, spin–orbit coupling or a Hubbard U. VASP gives the energies, forces and stresses, and our own optimiser moves the atoms and the cell, with the stress corrected for the finite cutoff."}, "structure": {"cell": {"a": 4.117}, "sites": [["Lu", "1a", 0, 0, 0], ["Pd", "3c", 0, 0.5, 0.5]], "relaxed_in": "rVV10", "starting_structure": "a measured one from the Crystallography Open Database", "before_relaxation": {"space_group": "Pm-3m", "cell": {"a": 4.029}, "sites": [["Lu", "1a", 0, 0, 0], ["Pd", "3c", 0, 0.5, 0.5]]}}, "values": {"volume_Å3_per_atom": 17.44, "density_g_per_cm3": 11.76, "formation_energy_eV_per_atom": -0.883, "band_gap_eV": 0.0, "magnetic_order": "none"}, "measured": ["Measured at an unlisted temperature: a = 4.029 Å (Erdmann and Keller, Journal of Solid State Chemistry 7, 40, 1973; COD 1523562). The relaxed volume is 6.7% larger."], "notes_on_the_results": {"notes": ["Relaxed LuPd₃: space group Pm-3m, 4 atoms in the primitive cell, 17.44 Å³ per atom, 11.76 g/cm³", "Neighbours: Lu has 12 Pd at 2.91 Å [cuboctahedron]. Pd has 4 Lu at 2.91 Å and 8 Pd at 2.91 Å [cuboctahedron].", "Formation energy: −0.883 eV per atom, from hcp Lu (space group P6_3/mmc) and fcc Pd (space group Fm-3m, ferromagnetic in rVV10, unlike the real metal).", "Magnetism: no moments. No lower state came from starting with parallel spins.", "Band gap (rVV10): none, so it is a metal. The density of states at the Fermi level, averaged over about 0.1 eV, is 0.60 per eV per atom."]}, "run_times": {"this_calculation": ["VASP, rVV10 single point, 3 runs (4 atoms, light settings): from 20 s (5×5×5 k-mesh, spin-polarised) to 38 s (500 k-points, spin-polarised) on 16 vCPUs, summing to 91 s.", "The learned potential PET-OMat, finite-difference Hessian to precondition DFT's relaxation, 2 runs (4 atoms): 7 to 9 s each on 4 vCPUs (AMD EPYC).", "VASP, rVV10 relaxation, 2 runs (4 atoms, 3 steps): 58 s (250 k-points) and 2.3 min (1,458 k-points) on 16 vCPUs.", "VASP, rVV10 single point with band energies (4 atoms, 686 k-points, bands at 78 k-points): 40 s on 16 vCPUs (Intel Xeon).", "Together these used 88 vCPU-minutes."]}}